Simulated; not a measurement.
{"formula": "CrHf3S8", "space_group": "R-3m", "property": "electric field gradients and quadrupole couplings", "method": {"name": "r²SCAN+rVV10", "program": "dft", "known_error": "In our tests on 74 crystals, none a known magnet or with a U, 83 quadrupole couplings lay typically 10% from the measured ones, but small ones can be far off, and in four salts with nearly degenerate d orbitals Fe's Mössbauer splittings were mostly 1.6 to 3 times too large."}, "notes": ["Spin–orbit coupling is left out, which can move the gradients at and beside Hf. In our tests it moved some heavy elements' by next to nothing, and Bi's in Bi₂Se₃ by over half.", "The gradients are those of the magnetic state, whose order, uneven filling of the orbitals or slight distortion can give a site a gradient or an asymmetry that the structure's symmetry forbids. An NQR line leaves out the hyperfine field of that order, which would split it.", "The remaining notes are on the crystal's structure and ground state.", "Without a U, r²SCAN+rVV10 can turn an insulating sulfide or selenide with moments into a metal, as r²SCAN did GaV₄S₈ in our tests, though most such metals had no gap in HSE06 either.", "r²SCAN+rVV10 can give a metal moments that are too large, or that the real one lacks, and can choose the wrong order."], "caution": "Some of these results are doubtful; see the notes after them.", "structure": {"cell": {"a": 7.136, "c": 17.612}, "sites": [["Cr", "3a", 0, 0, 0], ["Hf", "9e", 0.5, 0, 0], ["S", "6c", 0, 0, 0.25], ["S", "18h", 0.1605, 0.8395, 0.08]], "relaxed_in": "r²SCAN+rVV10", "starting_structure": "a calculated one from the Alexandria database"}, "values": {"sites": null}, "ground_state": {"method": "r²SCAN+rVV10", "program": "dft", "energy_above_hull_meV_per_atom": 92, "magnetic_order": "antiferromagnetic", "kind_of_order_is_decided_in_this_method": false}, "notes_on_the_results": {"notes": ["The gradients are for atoms at rest. Vzz is the tensor's principal value of largest size, in 10²¹ V/m², and η its asymmetry. C_Q is the size of eQVzz/h, for ³³S, which has spin 3/2 and Q = −69.4 mb (Stone, IAEA, INDC(NDS)-0833, 2021). A site's number counts its element's sites in the structure's order. None is given as a value, since a gradient at S didn't settle.", "The gradient at S1 didn't settle, since its Vzz of about +0.11 changes by 0.24 on a coarser mesh of k-points.", "At S2, Vzz = +4.12 towards a neighbouring Cr and η = 0.00, so ³³S has C_Q = 6.92 MHz and its NQR line at 3.46 MHz. A coarser mesh of k-points changes it by 6%.", "By Löwdin's projections, S2's p orbital along the axis of Vzz holds 1.48 electrons, and the two across it 1.55 each on average. These counts move charge from anions to cations, so they compare only between sites with like neighbours, and to about 0.03 electron. In our tests an imbalance of under 0.2 electron followed the gradient poorly.", "Vzz at other sites: Cr −2.50, Hf +2.96.", "At another element's site that isn't called unsure, a coarser mesh of k-points may change the gradient by up to a quarter, or by 0.04 × 10²¹ V/m² where it is small.", "The remaining notes are on the crystal's structure and ground state.", "The magnetic order is undecided, since the lowest states are too close to rank with confidence.", "The ground state's Fermi level lies about 0.3 eV below a gap of about 1.3 eV, with 2 holes between them for every 24 atoms."]}, "run_times": {"this_property": ["r²SCAN+rVV10 single point with electric field gradients, 2 runs (24 atoms, spin-polarised): 50 s (196 k-points) and 72 s (392 k-points) on 16 vCPUs (AMD EPYC).", "r²SCAN+rVV10 single point (24 atoms, 196 k-points, spin-polarised): 57 s on 16 vCPUs (AMD EPYC).", "Together these used 48 vCPU-minutes."]}}